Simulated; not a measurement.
{"formula": "CuIn2PSe2", "space_group": "I-4m2", "property": "lattice thermal conductivity", "of": {"temperature_K": 600}, "method": {"name": "the phonons' Boltzmann equation with three-phonon, four-phonon and isotope scattering, and wave-like tunnelling between branches, on forces from r²SCAN+rVV10", "program": "The DFT code, phono3py 4.13 and FourPhonon 1.3, with our own scripts for the force constants", "known_error": "In our test of r²SCAN near 300 K on 7 crystals with such strongly damped phonons, it was typically a factor of 1.4 from the measured value, and mostly too low."}, "notes": ["The crystal is taken as perfectly ordered, and any mixing of its elements on one kind of site, as in a solid solution, would usually lower the conductivity, and greatly if their masses differ widely.", "The conductivity is a mean over directions, for the perfect lattice as it is at 0 K, whether or not that survives to this temperature.", "The force constants were fitted to the forces in 156 randomly displaced supercells, without the long-range forces of Born charges, for which the crystal's gap in r²SCAN+rVV10 is too narrow.", "The strongest bonds set the cubic forces' share, which says little of a loosely held atom.", "The carriers' medians are weighted by the heat that each mode carries, and that of the free path needn't be the product of the other two. These medians follow whichever modes still carry the heat, so more scattering can raise them.", "Branches are counted from the lowest at each wavevector.", "The phonons' mesh has 1,734 wavevectors, and a listed mode's share of the heat is that of all its equivalent wavevectors together. The modes nearest Γ also stand for the longer waves that the mesh misses, so their shares, and those of the lowest frequencies, depend on the mesh. The four-phonon rates are sampled at random, so the lifetime and share of a mode that is scattered mostly that way can be far off.", "Tunnelling between branches is in the conductivity, and is left out of the shares of the heat and of the medians.", "The grains' walls are taken to scatter every phonon. The values by axis within one grain have the bulk crystal's tunnelling.", "Wavevectors q are in the reciprocal axes of the conventional cell.", "The remaining notes are on the crystal's structure and ground state.", "r²SCAN+rVV10 puts Cu's and Ag's filled d levels too high, so such a compound's gap is typically 0.6 to 1.1 eV too narrow, and can close."], "caution": "Some of these results are doubtful; see the notes after them.", "values": {"conductivity_W_per_m_K": 3.9, "conductivity_by_axis_W_per_m_K": {"a": 4.2, "b": 4.2, "c": 3.2}, "isotopically_pure_conductivity_W_per_m_K": 3.9, "conductivity_in_100_nm_grains_W_per_m_K": 2.1, "conductivity_by_axis_within_one_100_nm_grain_W_per_m_K": {"a": 2.3, "b": 2.3, "c": 1.5}, "frequency_below_which_heat_is_carried_in_100_nm_grains_cm-1": {"50%": 41, "90%": 94}, "percent_of_heat_by_the_lowest_three_branches_in_100_nm_grains": 64, "lattice_thermal_diffusivity_mm2_per_s": 2.3, "isochoric_heat_capacity_MJ_per_m3_K": 1.65, "heat_carriers": {"median_free_path_nm": 110, "median_speed_km_per_s": 2.2, "median_lifetime_ps": 57, "percent_of_heat_capacity_that_carries_half_the_heat": 0.55}, "frequency_below_which_heat_is_carried_cm-1": {"50%": 28, "90%": 75}, "percent_of_heat_by_frequency_cm-1": {"0 to 20": 19, "20 to 30": 35, "30 to 40": 16, "40 to 50": 7, "50 to 60": 6, "60 to 70": 4, "70 to 80": 3, "80 to 90": 3, "90 to 100": 2, "over 100": 4}, "percent_of_heat_by_branch": {"1": 30, "2": 31, "3": 19, "4": 4, "5": 3, "6": 3, "7 to 18": 10}, "modes_that_carry_the_most_heat": [{"branch": 3, "at": "q = (1/17, 0, 0)", "equivalent_wavevectors": 4, "frequency_cm-1": 21, "speed_km_per_s": 4.4, "lifetime_ps": 120, "percent_of_heat": 6.3}, {"branch": 2, "at": "q = (1/17, 0, 0)", "equivalent_wavevectors": 4, "frequency_cm-1": 12, "speed_km_per_s": 2.5, "lifetime_ps": 230, "percent_of_heat": 4.0}, {"branch": 2, "at": "q = (2/17, 1/17, 1/3)", "equivalent_wavevectors": 16, "frequency_cm-1": 27, "speed_km_per_s": 2.4, "lifetime_ps": 74, "percent_of_heat": 3.5}, {"branch": 2, "at": "q = (1/17, 0, 1/3)", "equivalent_wavevectors": 8, "frequency_cm-1": 17, "speed_km_per_s": 2.1, "lifetime_ps": 110, "percent_of_heat": 3.1}, {"branch": 3, "at": "q = (1/17, 1/17, 0)", "equivalent_wavevectors": 4, "frequency_cm-1": 28, "speed_km_per_s": 4.0, "lifetime_ps": 74, "percent_of_heat": 3.0}, {"branch": 3, "at": "q = (1/17, 0, 1/3)", "equivalent_wavevectors": 8, "frequency_cm-1": 36, "speed_km_per_s": 4.3, "lifetime_ps": 21, "percent_of_heat": 2.4}, {"branch": 2, "at": "q = (1/17, 1/17, 1/3)", "equivalent_wavevectors": 8, "frequency_cm-1": 23, "speed_km_per_s": 2.4, "lifetime_ps": 80, "percent_of_heat": 2.4}, {"branch": 3, "at": "q = (0, 0, 1/3)", "equivalent_wavevectors": 2, "frequency_cm-1": 25, "speed_km_per_s": 3.9, "lifetime_ps": 74, "percent_of_heat": 2.3}], "heat_capacity_weighted_anharmonic_linewidth_percent_of_frequency": 6.9, "that_linewidth_without_four_phonon_scattering_percent": 4.1, "cubic_forces_at_classical_thermal_displacements_percent_of_harmonic": 29, "four_phonon_percent_of_heat_carrying_phonons_scattering": 35, "tunnelling_percent_of_conductivity": 4}, "structure": {"cell": {"a": 4.131, "c": 17.335}, "sites": [["Cu", "2a", 0, 0, 0], ["In", "4e", 0, 0, 0.3352], ["P", "2c", 0, 0.5, 0.25], ["Se", "4f", 0, 0.5, 0.5722]], "relaxed_in": "r²SCAN+rVV10", "starting_structure": "a calculated one, made by putting other elements into a structure from the Materials Project or the Crystallography Open Database and relaxing it with the learned potential PET-OMat"}, "ground_state": {"method": "r²SCAN+rVV10", "program": "dft", "energy_above_hull_meV_per_atom": 12, "magnetic_order": "none"}, "notes_on_the_results": {"notes": ["The conductivity would be 67% higher without four-phonon scattering, and 1% lower in the relaxation-time approximation.", "Our own correction for the longest sound waves, which phono3py's mesh samples poorly, gives 13% of the conductivity.", "Tunnelling isn't calculated again for the mean values without four-phonon scattering, with one isotope of each element and in grains, but is held at 0.14 W/(m K).", "By the fitted force constants, the lowest optical mode at Γ is 48 cm⁻¹, moving the atoms mostly perpendicular to c, with 35% of its kinetic energy on Cu, 34% on In and 25% on Se; and the lowest mode of the waves that double the cell, at the zone-boundary point q = (0, 0, 1), is 38 cm⁻¹, moving the atoms mostly perpendicular to c, with 44% of its kinetic energy on In, 34% on Se and 18% on Cu. Under 40 cm⁻¹ the fit can be off by tens of cm⁻¹, and can hide a weak instability.", "At 600 K its phonons are strongly damped. Heat then also shifts their frequencies, which is left out, and can change the value by a third or more.", "A separate calculation of its harmonic spectrum, by frozen waves, found no imaginary mode at its own wavevectors."]}, "run_times": {"this_property": ["Drawing of randomly displaced supercells: 1 s on 4 vCPUs (AMD EPYC).", "r²SCAN+rVV10 single point, 160 runs: from 13 s (18 atoms, 36 k-points) to 60 s (30 atoms, 4×4×4 k-mesh) on 16 vCPUs, summing to 66 min.", "phono3py and FourPhonon, phonon Boltzmann transport with three-phonon scattering and randomly sampled four-phonon processes, after a fit of force constants to given forces (6 atoms, 1,734 three-phonon q-points): 3.5 min on 16 vCPUs (AMD EPYC).", "Together these used 19 vCPU-hours."]}}